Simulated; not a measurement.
{"formula": "Ca2RuSi2", "space_group": "C2/m", "property": "optical response and colour of a metal", "method": {"name": "r²SCAN", "program": "dft", "known_error": "In our tests on 21 metals, its reflectance near 633 nm missed the measured one by 4 percentage points in the median, but by 19 to 28 in copper, TiN and AuAl₂, and in an earlier test by 38 in VN."}, "notes": ["The spectrum is that of independent particles, without local fields or spin–orbit coupling. The free electrons' damping isn't calculated, but taken as 0.1 eV. The transitions between bands are smeared by 0.1 eV, and their lifetimes, which would smooth peaks and dips, are left out.", "A reflectance is a flat surface's at normal incidence, and the colour is that of its mirror reflection in daylight. They and ε are means over polarisations. The film is free-standing and has that mean ε, and the sunlight is AM1.5G. The sphere is far smaller than the wavelength, and a value for a range is a mean over photon energy.", "The lowest plasmon is taken as the first energy at which ε₁ rises through zero with an ε₂ under 2, or under 5 if that zero is sharp. The strongest peak of energy loss can lie far higher. Over 8 eV ε₁ often grazes zero, so the plasmon can be many eV wide, and another zero could have counted. Its energy hasn't been tested against measurement."], "structure": {"cell": {"a": 10.894, "b": 4.294, "c": 10.313, "beta": 120.61}, "sites": [["Ca", "4i", 0.0106, 0, 0.1763], ["Ca", "4i", 0.1862, 0, 0.603], ["Ru", "4i", 0.275, 0, 0.1227], ["Si", "4i", 0.336, 0, 0.9332], ["Si", "4i", 0.4913, 0, 0.3756]], "relaxed_in": "r²SCAN", "starting_structure": "a calculated one from the Alexandria database"}, "values": {"unscreened_plasma_energy_of_free_electrons_eV": 2.81, "least_unscreened_plasma_energy_over_polarisations_eV": 2.16, "polarisation_of_plasmon_and_onset": "in the direction in which the crystal conducts best", "lowest_plasmon_eV": 15.18, "interband_onset_eV": null, "reflectance_percent": {"450 nm": 46, "550 nm": 43, "633 nm": 43, "650 nm": 44}, "permittivity_at_633_nm": {"ε1": 3.1, "ε2": 13}, "interband_ε2": {"0.5 eV": 34, "0.75 eV": 23, "1 eV": 15, "1.25 eV": 13, "1.5 eV": 14, "2 eV": 12, "3 eV": 9.5, "5 eV": 6.6}, "colour_CIELAB": {"L*": 71, "a*": 0, "b*": -2, "C*": 2}, "sunlight_absorbed_by_an_opaque_piece_percent": 53, "daylight_through_a_10_nm_film_percent": 33, "width_of_hyperbolic_range_eV": 0.0, "absorption_of_a_small_sphere_in_water_um2_per_um3": {"400 to 700 nm": 17, "700 to 1350 nm": 7.5}, "mean_interband_ε2_from_800_to_2500_nm": 18}, "ground_state": {"method": "r²SCAN", "program": "dft", "energy_above_hull_meV_per_atom": 56, "magnetic_order": "none"}, "notes_on_the_results": {"notes": ["The free electrons' plasma energy is 2.81 eV (3.5 along b, 2.6 at 58° from a and 2.2 at 28° from c). The plasmon is given for light polarised in the direction in which the crystal conducts best. That polarisation's ε₁ first rises through zero at 1.23 eV, but with an ε₂ of 9.8 that is too damped to count as a plasmon. The lowest zero that is sharp, or has little loss, is the plasmon at 15.18 eV.", "For light polarised in the direction in which the crystal conducts best, the ε₂ of the transitions between bands is already over 1 at 0.3 eV, the lowest energy that is looked at, so no onset is given. A clear window, in which it stays under 1 just above the plasmon, is looked for only where the plasmon lies under 5 eV.", "At 633 nm, by axis, ε is −1.1 + 15i at 53° from c, 3.1 + 13i along b and 7.4 + 10i at 23° from a. Depending on the polarisation, the reflectance runs from 36 to 50%, a contrast of 14 points.", "The absorption of a small sphere of it in water has no strong, clear peak between 0.5 and 5 eV, but rises to 63 μm² per μm³ by 5 eV. The sphere's plasmon needs ε₁ near −3.5 and a small ε₂.", "From 4.62 eV to 6.46 eV, ε₁ is negative for one polarisation and positive for another, and that is the widest of several such stretches. But to count as hyperbolic it has to be larger in size than ε₂ in both, and no such range is 0.05 eV wide. Within that stretch it comes nearest at 4.99 eV, where ε is −1.5 + 7.6i nearly perpendicular to the bc plane and 1.1 + 5.8i along b."]}, "run_times": {"this_property": ["r²SCAN single point with independent-particle optics (10 atoms, 300 k-points, 136 bands, k·p interpolation between the k-points): 43 s on 16 vCPUs (AMD EPYC)."]}}